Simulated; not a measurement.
{"formula": "LaF3", "space_group": "P6_3/mmc", "property": "pair of antisites", "of": {"defect": "F and La on each other's sites", "charge": 0}, "method": {"name": "r²SCAN supercell, relaxed in a fixed cell", "program": "dft", "known_error": "It wasn't checked against measurement; in our tests larger cells changed it by up to 0.52 eV, and may change it by more where the two atoms aren't neighbours or leave their sites."}, "notes": ["Only the neutral defect was calculated, though in a crystal with a gap a charged one may cost less.", "An element's sites are numbered in the order in which the structure lists them.", "The remaining notes are on the crystal's structure and ground state.", "A real form can lie above another if it is made at high pressure or temperature. DFT can also misrank two forms, as r²SCAN puts rutile above anatase, and hcp Co above bcc.", "The gap of a halide in r²SCAN is typically 25 to 35% too narrow, by our tests."], "caution": "The crystal's structure or ground state is in some doubt; see the notes after the results.", "values": {"energy_to_exchange_two_nearby_atoms_eV": null}, "structure": {"cell": {"a": 4.159, "c": 7.341}, "sites": [["La", "2c", "1/3", "2/3", 0.25], ["F", "2b", 0, 0, 0.25], ["F", "4f", "1/3", "2/3", 0.58]], "relaxed_in": "r²SCAN", "starting_structure": "a calculated one from the Materials Project"}, "ground_state": {"method": "r²SCAN", "program": "dft", "energy_above_hull_meV_per_atom": 19, "magnetic_order": "none"}, "notes_on_the_results": {"notes": ["Its energy isn't settled. Of the 7 atoms over 4.9 Å away, it moves 3 by more than the 0.5 Å that is allowed. The largest such move is F's 1.12 Å, so the supercell may be too small for it, or the crystal unstable. The crystal itself has a lower form, into which the defect lets it relax. With both atoms back on their own sites, the supercell of 64 atoms relaxes to 13 meV per atom under the crystal, or 0.84 eV in all. There F has moved furthest, by 0.44 Å, and to within 0.1 Å the space group is Pbca. In a supercell of 64 atoms that repeats every 10.3 Å, the calculation gave 8.03 eV for the exchange of F2–La (4.81 Å). The swap is set against the supercell relaxed without it, which lies 0.84 eV under the undistorted crystal. A lone swap's energy in this crystal may be very different, so nothing here counts as a value. A learned potential (PET-OMat) finds the crystal itself ready to distort, as DFT does, so DFT started from the undistorted crystal. Other minima weren't looked for, and one may be lower. F2–La (2.42 Å), F2–La (2.71 Å), F1–La (2.40 Å), F1–La (4.39 Å), F2–La (4.96 Å), F1–La (4.80 Å) and F2–La (4.92 Å) don't count, since on relaxing one of the two atoms goes back to its own site, or to another site of its element, or a like atom takes the site that it left. But the exchange of F2–La (2.71 Å) then leaves another defect, with an atom of F 1.3 Å from the nearest F site. That takes only about 0.8 eV, on the relaxation's k-points and with no further check, so the crystal may disorder more easily than its swap suggests.", "The remaining notes are on the crystal's structure and ground state.", "The crystal lies 19 meV per atom above another structure of this formula, a measured one (COD 9017319) in space group P-3c1."]}, "run_times": {"this_property": ["The learned potential PET-OMat, relaxations of a supercell with an antisite pair, 2 runs (64 atoms): 61 s (3 defect positions) and 62 s (5 defect positions) on 16 vCPUs (AMD EPYC).", "r²SCAN relaxation in a fixed cell, 9 runs (64 atoms, 2×2×2 k-mesh): from 52 s (14 steps) to 2.0 min (30 steps) on 16 vCPUs (AMD EPYC), summing to 12 min.", "r²SCAN single point, 18 runs (64 atoms): from 17 s to 36 s (both of those: 2×2×2 k-mesh, spin-polarised) on 16 vCPUs (AMD EPYC), summing to 7.2 min.", "r²SCAN single point, 2 runs (8 atoms): 5 s (64 k-points) and 6 s (128 k-points) on 4 vCPUs (AMD EPYC).", "Together these used 5.6 vCPU-hours.", "Its runs, timed or not, include those on the perfect crystal."]}}